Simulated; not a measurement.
{"property": "binding energies and charge levels of a defect pair", "host": "bulk hexagonal BN", "formula": "BN", "space_group": "P6_3/mmc", "defect": "C on a site of N next to C on a site of N", "symbol": "C_N–C_N", "method": "The defects' values and the gaps are calculated by DFT, and not measured. The main ones are the hybrid HSE06's, with PBE0's and r²SCAN's beside them where those were obtained. The program is the DFT code, a plane-wave PAW code, at 420 eV, with one mean-value k-point in each supercell. In every functional the cell is held at the measured lattice, and the host's sites and the distances between them are r²SCAN's. At each charge r²SCAN relaxed many starts in the small cell (sites, bonds made or broken, spins and random moves), and the best of those in the main cell. HSE06 then relaxed the best few at the charges that might be stable, with further starts where a carrier might settle on one atom. PBE0, whose gap is wider, relaxed HSE06's lowest states again. Charged cells have Kumagai and Oba's correction (Phys. Rev. B 89, 195205), by our own code, with the static permittivity. Band edges are the perfect crystal's in the same functional, a hybrid's from a coarse mesh plus r²SCAN's change to a fine one, and they aren't shifted to the measured gap. As a check of the size, r²SCAN's lowest structures were relaxed again in the large cell. There is no spin–orbit coupling, dispersion term or vibrational energy. Each run's spin is collinear and fixed. Open shells with no net spin were tried only on dangling bonds in a covalent crystal, or where some moments had turned over by themselves. Holes on separate anions were mostly tried only with parallel spins, so their net spin is undecided.", "known_error": "Against 60 measured levels of pairs, most of them in Si and none a deep one in an oxide, this method's HSE06 missed by 0.09 eV on average and by at most 0.42, so close levels or spins may be in the wrong order, and 14 of the 60 came out metastable or at or beyond a band's edge. Against 18 measured binding energies HSE06 missed by 0.21 eV on average and by at most 0.74, nearly always binding too strongly. Other functionals' values weren't checked against measurements. Levels in wide-gap oxides and nitrides are probably less sure, since they move with the share of exact exchange. The large cell moved about 95% of r²SCAN's levels and bindings by 0.09 eV or less, though it tends to move a layered host's further. Searching 61 defects again, with three times the random moves, found a lower state in HSE06 for 5 of them, by 0.2 to 0.5 eV, and at 7 of 183 stable charges.", "definitions": "The two parts are nearest neighbours of their kinds of site, and an interstitial lies beside its partner or on an atom beside it. A binding energy is the separate parts' energy less the pair's, so it's positive where they attract. At a fixed charge the parts share it in the cheapest way that their counted states allow, which may leave a hole (h⁺) or an electron (e⁻) to the crystal. At a given Fermi level each has its own stable charge, and electrons come and go at that level. A neutral defect is the lowest of its neutral state and its charged ones with their carriers given to the crystal, at the band's edge or self-trapped. Each charge has the lowest sites, shape and spin that were found for it, so a level may join states on unlike sites. Levels are thermodynamic. Stable charges, structures and unlabelled values are HSE06's. A level at or just beyond an edge is of a localised state, and may lie inside the real gap, above all where HSE06's is too narrow. Another functional's values are for the same charges, from its own valence band, and may lie outside its own gap. They're left out where no such state was obtained in it, or its lowest isn't counted. A state isn't counted if a carrier has over 30% of its weight spread on the far half of the atoms, so shallow, hydrogen-like levels are missing, and such a donor or acceptor shows as charged across the gap. Nor is one in which the host breaks down at an extreme charge, by joining its anions with more holes than the parts bring or by further atoms leaving their sites, though most that have a milder charge's shape do count, as do most pairs with v_O at +2. Such states weren't searched in full. A state's energy is its cell's less the perfect cell's, with its electrons exchanged at the valence band's top and no reservoir for its atoms. Its nearest atoms are in Å from its middle. An atom's moment is the spin in its share of the cell, which can be a neighbour's dangling bond's. A small v is a vacancy.", "notes_with_values_in_HSE06_unless_they_name_another_method": [], "band_gap_eV": {"HSE06": 5.55, "PBE0": 6.3, "r2SCAN": 4.79}, "binding_energies": {"at_fixed_charge": [{"reaction": "C_N(0) + C_N(+1) → C_N–C_N(+1)", "binding_eV": {"HSE06": 0.11, "PBE0": 0.1, "r2SCAN": 0.07, "r2SCAN_in_the_large_cell": 0.07}}, {"reaction": "C_N(0) + C_N(0) → C_N–C_N(0)", "binding_eV": {"HSE06": -0.15, "PBE0": -0.15, "r2SCAN": -0.16, "r2SCAN_in_the_large_cell": -0.17}}, {"reaction": "C_N(-1) + C_N(0) → C_N–C_N(-1)", "binding_eV": {"HSE06": 0.16, "PBE0": 0.15, "r2SCAN": 0.18, "r2SCAN_in_the_large_cell": 0.18}}, {"reaction": "C_N(-1) + C_N(-1) → C_N–C_N(-2)", "binding_eV": {"HSE06": -1.23, "PBE0": -1.23, "r2SCAN": -1.21, "r2SCAN_in_the_large_cell": -1.27}}], "by_fermi_level_in_HSE06": [{"fermi_level": "the valence band's top", "reaction": "C_N(+1) + C_N(+1) + e⁻ → C_N–C_N(+1)", "binding_eV": {"HSE06": 0.04}}, {"fermi_level": "mid-gap", "reaction": "C_N(-1) + C_N(-1) → C_N–C_N(-1) + e⁻", "binding_eV": {"HSE06": -0.19}}, {"fermi_level": "the conduction band's bottom", "reaction": "C_N(-1) + C_N(-1) → C_N–C_N(-2)", "binding_eV": {"HSE06": -1.23}}], "between_neutral_defects_in_HSE06": {"binding_eV": {"HSE06": -0.15}, "with_their_carriers_in_the_crystal": []}}, "stable_charges_in_HSE06": [1, 0, -1, -2], "charge_transition_levels": [{"transition": "(+1/0)", "above_valence_band_eV": {"HSE06": 0.33, "PBE0": 0.66, "r2SCAN": 0.06, "r2SCAN_in_the_large_cell": 0.09}, "below_conduction_band_in_HSE06_eV": 5.22}, {"transition": "(0/-1)", "above_valence_band_eV": {"HSE06": 2.12, "PBE0": 2.51, "r2SCAN": 1.59, "r2SCAN_in_the_large_cell": 1.63}, "below_conduction_band_in_HSE06_eV": 3.43}, {"transition": "(-1/-2)", "above_valence_band_eV": {"HSE06": 3.82, "PBE0": 4.19, "r2SCAN": 3.32, "r2SCAN_in_the_large_cell": 3.44}, "below_conduction_band_in_HSE06_eV": 1.73}], "parts_alone": {"C_N": {"stable_charges_in_HSE06": [1, 0, -1], "charge_transition_levels": [{"transition": "(+1/0)", "above_valence_band_eV": {"HSE06": 0.07, "PBE0": 0.4, "r2SCAN": -0.17, "r2SCAN_in_the_large_cell": -0.15}, "below_conduction_band_in_HSE06_eV": 5.48}, {"transition": "(0/-1)", "above_valence_band_eV": {"HSE06": 2.43, "PBE0": 2.81, "r2SCAN": 1.93, "r2SCAN_in_the_large_cell": 1.98}, "below_conduction_band_in_HSE06_eV": 3.12}]}}, "states": [{"method": "HSE06", "charge": 2, "stable_for_fermi_levels_eV": null, "net_spin_μB": 0, "structure": "One C lies 0.41 Å from a 3-fold site of N, with 1 C at 1.46 Å and 3 B at 1.53 to 1.81 Å. One C lies 0.70 Å from a 3-fold site of N, with 2 B at 1.41 to 1.56 Å and 1 C at 1.46 Å. Those two atoms are 1.46 Å apart.", "energy_eV": {"HSE06": 275.077}, "of_which_Kumagai_Oba_correction_eV": 1.345}, {"method": "HSE06", "charge": 1, "stable_for_fermi_levels_eV": [0.0, 0.33], "net_spin_μB": 1, "structure": "One C lies on a 3-fold site of N, with 3 B at 1.51 to 1.54 Å. One C lies on a 3-fold site of N, with 3 B at 1.51 to 1.54 Å. Those two atoms are 2.55 Å apart. Its largest moments, in μB, are 0.28 on C and 0.27 on C.", "energy_eV": {"HSE06": 274.323}, "of_which_Kumagai_Oba_correction_eV": 0.309, "nearest_atoms": ["C 0.64 1.11 0.00", "C -0.64 -1.11 0.00", "B 0.69 -0.40 0.00", "B -0.64 -2.63 -0.01", "B 1.96 1.87 0.00", "B -1.96 -0.31 0.00", "B -0.71 1.86 0.00"], "next_state_found": {"method": "HSE06", "higher_by_eV": {"HSE06": 0.58}, "net_spin_μB": 3, "structure": "One C lies on a 3-fold site of N, with 3 B at 1.52 to 1.57 Å. One C lies on a 3-fold site of N, with 3 B at 1.52 to 1.57 Å. Those two atoms are 2.45 Å apart. Its largest moments, in μB, are 0.89 on C, 0.89 on C, 0.21 on B, 0.11 on B and 0.11 on B."}}, {"method": "HSE06", "charge": 0, "stable_for_fermi_levels_eV": [0.33, 2.12], "net_spin_μB": 2, "structure": "One C lies on a 3-fold site of N, with 3 B at 1.50 to 1.52 Å. One C lies on a 3-fold site of N, with 3 B at 1.50 to 1.52 Å. Those two atoms are 2.58 Å apart. Its largest moments, in μB, are 0.60 on C, 0.60 on C and 0.10 on B.", "energy_eV": {"HSE06": 274.649}, "of_which_Kumagai_Oba_correction_eV": 0, "nearest_atoms": ["C 0.65 1.12 0.00", "C -0.65 -1.12 0.00", "B -0.64 -2.62 0.00", "B 1.95 1.86 0.00", "B 0.68 -0.39 0.00", "B -1.95 -0.33 0.00", "B -0.69 1.84 0.00"], "next_state_found": {"method": "HSE06", "higher_by_eV": {"HSE06": 0.12}, "net_spin_μB": 0, "structure": "One C lies on a 3-fold site of N, with 3 B at 1.48 to 1.54 Å. One C lies on a 3-fold site of N, with 3 B at 1.48 to 1.53 Å. Those two atoms are 2.51 Å apart."}}, {"method": "HSE06", "charge": -1, "stable_for_fermi_levels_eV": [2.12, 3.82], "net_spin_μB": 1, "structure": "One C lies on a 3-fold site of N, with 3 B at 1.48 to 1.50 Å. One C lies on a 3-fold site of N, with 3 B at 1.48 to 1.50 Å. Those two atoms are 2.54 Å apart. Its largest moments, in μB, are 0.33 on C and 0.32 on C.", "energy_eV": {"HSE06": 276.771}, "of_which_Kumagai_Oba_correction_eV": 0.343, "nearest_atoms": ["C -0.64 1.10 0.00", "C 0.64 -1.10 0.00", "B -0.66 -0.38 0.00", "B 0.63 -2.58 0.00", "B -1.92 1.84 0.00", "B 1.92 -0.33 0.00", "B 0.68 1.83 0.00"]}, {"method": "HSE06", "charge": -2, "stable_for_fermi_levels_eV": [3.82, 5.55], "net_spin_μB": 0, "structure": "One C lies on a 3-fold site of N, with 3 B at 1.45 to 1.48 Å. One C lies on a 3-fold site of N, with 3 B at 1.45 to 1.48 Å. Those two atoms are 2.56 Å apart.", "energy_eV": {"HSE06": 280.59}, "of_which_Kumagai_Oba_correction_eV": 1.355, "nearest_atoms": ["C -0.64 1.11 0.00", "C 0.64 -1.11 0.00", "B 0.64 -2.56 0.00", "B -1.90 1.83 0.00", "B 1.90 -0.35 0.00", "B 0.65 1.82 0.00", "B -0.64 -0.37 0.00"], "next_state_found": {"method": "HSE06", "higher_by_eV": {"HSE06": 0.24}, "net_spin_μB": 0, "structure": "One C lies 0.75 Å from a 3-fold site of N, with 4 B at 1.51 to 1.88 Å. One C lies on a 3-fold site of N, with 3 B at 1.46 to 1.48 Å. Those two atoms are 2.63 Å apart."}}], "search": {"charges_tried": [-4, -3, -2, -1, 0, 1, 2, 3, 4], "r2SCAN_relaxations_in_the_small_cell": 460, "r2SCAN_relaxations_in_the_main_cell": 39, "HSE06_relaxations": 15}, "host_crystal": {"lattice": "measured (Wyckoff, Crystal Structures, volume 1, 1963), with the atoms relaxed in r²SCAN", "primitive_cell_Å": ["2.5040 0.0000 0.0000", "-1.2520 2.1685 0.0000", "0.0000 0.0000 6.6610"], "atoms_Å": ["B 0.0000 1.4457 1.6652", "B 1.2520 0.7228 4.9958", "N 0.0000 1.4457 4.9958", "N 1.2520 0.7228 1.6652"], "static_permittivity_in_r2SCAN_xx_yy_zz": [6.2, 6.2, 3.1], "supercells": {"small": {"atoms": 96, "nearest_image_Å": 10}, "main": {"atoms": 168, "nearest_image_Å": 12.8, "matrix": [[-2, 3, -1], [-2, 3, 1], [5, 3, -1]], "k_point": [0.23, 0.27, 0.25]}, "large": {"atoms": 344, "nearest_image_Å": 15.9}}}, "run_times": ["search of many r²SCAN relaxations, four at a time, in the small cell, 11 runs (96 atoms): 532 to 1,613 s each on 16 vCPUs (AMD EPYC, Intel Xeon).", "r²SCAN relaxation, in the main cell, 40 runs: 33 to 172 s each on 8 vCPUs (AMD EPYC, Intel Xeon).", "HSE06 band edges, in the primitive cell (4 atoms): 6 s on 32 vCPUs (AMD EPYC).", "r²SCAN band edges, in the primitive cell, 2 runs (4 atoms): 7 s each on 32 vCPUs (AMD EPYC).", "HSE06 relaxation, in the main cell, 16 runs: 5 to 12 s each on one H100.", "r²SCAN relaxation, in the large cell, 5 runs: 4 to 7 s each on one H100.", "PBE0 relaxation, in the main cell, 5 runs: 4 to 9 s each on one H100.", "PBE0 band edges, in the primitive cell (4 atoms): 7 s on 32 vCPUs (AMD EPYC)."]}